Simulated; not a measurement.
{"formula": "RbSrGaF6", "space_group": "P312", "property": "electric field gradients and quadrupole couplings", "method": {"name": "r²SCAN", "program": "dft", "known_error": "In our tests on 74 crystals, 83 quadrupole couplings of various elements lay typically 10% from the measured ones, and within 25% four times in five, though small ones can be far off."}, "notes": ["The gradients are for atoms at rest. Vzz is the tensor's principal value of largest size. A coupling is the size of eQVzz/h, for the isotope's tabulated quadrupole moment Q (Stone, IAEA, INDC(NDS)-0833, 2021).", "The remaining notes are on the crystal's structure and ground state.", "The gap of a halide in r²SCAN is typically 25 to 35% too narrow, by our tests."], "structure": {"cell": {"a": 5.904, "c": 5.675}, "sites": [["Rb", "1a", 0, 0, 0], ["Sr", "1d", "1/3", "2/3", 0.5], ["Ga", "1f", "2/3", "1/3", 0.5], ["F", "6l", 0.406, 0.0624, 0.6901]], "relaxed_in": "r²SCAN", "starting_structure": "a calculated one from the Alexandria database"}, "values": {"sites": {"Rb": {"Vzz_1e21_V_per_m2": -1.63, "asymmetry": 0.0, "isotope": "87Rb", "quadrupole_coupling_size_MHz": 5.26, "highest_NQR_line_MHz": 2.63}, "Sr": {"Vzz_1e21_V_per_m2": 9.55, "asymmetry": 0.0, "isotope": "87Sr", "quadrupole_coupling_size_MHz": 70.4, "highest_NQR_line_MHz": 11.7}, "Ga": {"Vzz_1e21_V_per_m2": 0.58, "asymmetry": 0.0, "Vzz_axis": "along c", "isotope": "69Ga", "quadrupole_coupling_size_MHz": 2.41, "highest_NQR_line_MHz": 1.21}, "F": {"Vzz_1e21_V_per_m2": 8.37, "asymmetry": 0.15}}}, "ground_state": {"method": "r²SCAN", "program": "dft", "energy_above_hull_meV_per_atom": 72, "magnetic_order": "none"}, "notes_on_the_results": {"notes": ["By Löwdin's projections, Ga's p orbital along the axis of Vzz holds 0.35 electrons, and the two across it 0.37 each on average. These counts move charge from anions to cations, so they compare only between sites with like neighbours, and to about 0.03 electron. In our tests an imbalance of under 0.2 electron followed the gradient poorly."]}, "run_times": {"this_property": ["r²SCAN single point with electric field gradients (9 atoms, 7×7×7 k-mesh): 21 s on 4 vCPUs (Intel Xeon).", "r²SCAN single point (9 atoms, 7×7×7 k-mesh): 26 s on 4 vCPUs (Intel Xeon).", "Together these used 3.1 vCPU-minutes."]}}